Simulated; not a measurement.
{"material": "amorphous SiO₂/largely crystalline HfO₂ with an oxide layer of 75% Tl and 25% Al", "family": "dipole layers between amorphous silica and largely crystalline hafnia", "design": {"dopant": "Al", "codopant": "Tl", "share": 75}, "added_cations_1e14_per_cm2": {"Al": 1.81, "Tl": 5.44}, "method": "Learned potentials made this structure. NEP89 quenched the two films, and PET-MAD relaxed them, and then, with every mass set to 25 u, melted the middle of the stack at 5000 K, held it at 3200 K for 4.5 ps, cooled it to 1400 K in 9 ps and then to 100 K, and relaxed it. r²SCAN at 500 eV (PAW, Γ point, dipole correction) then relaxed it for up to 12 steps, towards 0.12 eV/Å. Atoms tagged 0 stayed where the potentials put them, and those tagged 2 moved as one body. The undoped stacks' and crystalline oxides' values were calculated beforehand in the DFT code, with the same PAW files. A threshold shift is the vacuum step of a blank, which is the same stack with a layer of HfO₂, less this stack's.", "check_against_measurements": "This method missed its check: for six elements, differences between mean shifts were 0.32 V off, where 0.25 was allowed and predicting no change gives 0.44. That supports a large change's direction, and not its size. The other quantities are unchecked. Measured with Al alone, in other stacks: +40 mV for each 10¹⁴/cm² (Suarez-Segovia et al., IEEE Electron Device Letters), and +0.12 V for 0.56 nm of its oxide (Zheng et al., IEEE Transactions on Electron Devices, 2022). No measured shift was compared for Tl.", "limits": "There is no silicon channel, gate metal or fixed charge, and the layer was put at the interface by hand. The potentials have no explicit long-range electrostatics. PET-MAD's energies favour large dipoles more than r²SCAN's do, so it probably exaggerates differences between layers. The slab's free faces can set its gap. The melt's height is fixed by an assumed volume for each oxide, which the added thickness mostly repeats.", "note": "This is one small glass. Its step scatters from glass to glass by 0.6 to 1.2 V, depending on the layer, so only the mean of many is a prediction. A state's shares are as the DFT code divides it among the atoms, and another division would give other shares.", "zero_of_the_shifts": "The blank only adds HfO₂ to HfO₂, which should shift nothing, yet its vacuum step lies 0.26 ± 0.05 V from that of the stack with no layer, for an unknown cause. So the zero of these shifts is unsure by about that much, and those from the blank were mostly more negative than the measured ones.", "threshold_shift_of_all_cells_V": {"mean": -1.077, "standard_error": 0.091, "cells": 123, "mean_from_the_stack_with_no_layer": -0.815}, "r2SCAN": {"vacuum_step_hafnia_less_silica_eV": -0.334, "slab_gap_eV": 3.504, "highest_filled_state_shares": {"Si": 0.02, "O": 0.68, "Hf": 0.01, "Tl": 0.28, "Al": 0.0}, "lowest_empty_state_shares": {"Si": 0.02, "O": 0.33, "Hf": 0.03, "Tl": 0.62, "Al": 0.0}, "threshold_shift_V": -1.499, "largest_force_left_eV_per_angstrom": 0.107, "dopants": {"Al": {"effective_coordination_number": 4.63, "oxygen_bond_angstrom": 1.851, "share_of_its_oxygens_on_Si": 0.1, "share_of_its_oxygens_on_Hf": 0.9}, "Tl": {"effective_coordination_number": 4.0, "oxygen_bond_angstrom": 2.7, "share_of_its_oxygens_on_Si": 0.68, "share_of_its_oxygens_on_Hf": 0.5}}, "Si_O_Si_bridges": 43, "oxygens_on_one_Si": 10, "O_O_bonds": 0}, "structure_from_the_learned_potentials": {"cell_angstrom": [10.5, 10.5, 29.0], "elements": "Si O O O O Si O Si O O O O O O O O Si O O O O Si Si O Si Si Si Si O O O O O O O O O Si O O O Si Si O O O Si O Si Si Si Si O O Si O O O O O O O Si Si O O Si Si O Si O O Hf O O O Hf O O Hf O Hf Hf Hf O O O Hf Hf Hf O O O O O O O O O O O Hf O Hf Hf O O O Hf Hf O Hf O Hf O O O O O Hf Hf O O O O O Hf O O O O Hf Hf O Hf O O O O O O O Hf Hf Tl O O O Tl O Al Tl Tl O Tl Al O Tl", "tags": "11111001100110100000000001110111011111111100100110011011011010110000000121211111112121121212121212212222112111111121222221222111221221112222122211111111111111", "positions_angstrom": [[1.095, 9.166, 11.081], [6.428, 4.173, 11.799], [0.604, 9.905, 12.435], [4.199, 0.063, 10.535], [3.735, 4.215, 11.96], [8.188, 0.898, 6.889], [1.486, 5.811, 5.241], [0.301, 4.544, 16.937], [0.103, 7.945, 10.568], [5.612, 6.841, 7.237], [10.018, 4.666, 8.5], [8.151, 3.024, 10.069], [8.746, 5.503, 12.707], [2.063, 1.444, 7.86], [8.382, 9.322, 10.671], [3.98, 1.221, 5.912], [5.26, 0.381, 6.483], [0.76, 6.857, 7.556], [5.217, 0.581, 8.083], [10.128, 4.132, 5.993], [8.543, 2.496, 7.216], [6.962, 6.324, 8.036], [1.515, 7.2, 6.15], [6.756, 0.891, 6.077], [4.861, 9.972, 9.191], [4.742, 0.288, 12.082], [9.608, 2.51, 10.66], [9.876, 0.313, 13.053], [9.312, 0.175, 5.915], [2.268, 8.01, 11.435], [0.109, 5.916, 16.144], [6.175, 10.02, 12.219], [3.102, 7.544, 6.363], [3.728, 10.342, 13.211], [5.415, 3.144, 9.928], [5.056, 1.879, 12.277], [6.188, 9.246, 9.678], [10.206, 4.756, 12.61], [1.536, 10.272, 10.015], [10.414, 1.72, 9.462], [6.742, 5.409, 9.404], [4.956, 3.317, 11.545], [1.259, 4.335, 5.954], [4.125, 8.691, 8.498], [1.596, 5.813, 9.812], [7.865, 5.227, 7.17], [2.407, 1.551, 6.23], [7.283, 7.672, 12.517], [7.946, 6.618, 13.592], [0.943, 5.465, 8.377], [9.067, 4.085, 7.249], [7.704, 9.165, 9.197], [1.188, 3.301, 16.39], [0.387, 9.993, 7.78], [7.561, 9.223, 12.102], [10.444, 3.858, 13.881], [1.448, 0.438, 5.534], [9.54, 1.499, 11.96], [8.546, 9.917, 13.176], [7.754, 7.709, 8.468], [10.292, 3.858, 11.225], [8.077, 10.421, 8.235], [6.816, 3.963, 10.198], [1.184, 6.786, 11.028], [0.643, 8.482, 5.597], [5.111, 9.277, 6.158], [0.287, 9.986, 6.156], [4.492, 8.036, 7.041], [2.027, 2.975, 5.496], [0.948, 0.635, 8.781], [1.867, 4.512, 7.457], [0.815, 5.95, 12.341], [8.61, 9.763, 22.221], [8.707, 9.632, 16.552], [4.729, 9.756, 23.707], [6.792, 5.911, 14.517], [10.115, 1.088, 19.536], [6.871, 3.561, 16.552], [8.743, 9.995, 20.083], [2.095, 9.813, 17.946], [8.538, 1.233, 18.136], [7.757, 9.711, 18.396], [0.776, 1.001, 23.318], [4.683, 1.031, 19.576], [7.495, 1.014, 21.938], [9.437, 7.9, 18.455], [8.82, 6.031, 20.096], [6.027, 1.009, 23.332], [6.401, 5.512, 16.468], [3.367, 6.247, 22.227], [0.76, 9.08, 16.371], [1.92, 9.749, 23.745], [6.02, 0.132, 18.398], [4.73, 6.25, 23.709], [4.027, 6.247, 19.939], [1.922, 6.246, 23.746], [3.921, 4.041, 17.82], [7.175, 6.262, 23.759], [1.925, 2.748, 23.745], [1.288, 4.876, 18.225], [4.78, 4.506, 21.744], [0.778, 8.0, 23.322], [4.776, 1.004, 21.746], [0.777, 4.499, 23.321], [2.298, 2.909, 18.134], [7.942, 6.605, 17.003], [4.733, 2.758, 23.7], [8.96, 7.464, 14.51], [7.67, 3.048, 18.35], [0.441, 7.898, 19.842], [0.898, 2.706, 19.605], [4.865, 4.449, 19.539], [0.587, 0.861, 17.55], [10.386, 4.591, 19.765], [10.022, 1.013, 21.734], [3.557, 2.807, 20.066], [10.027, 8.008, 21.738], [4.78, 7.999, 21.749], [9.98, 9.763, 23.692], [6.026, 4.509, 23.334], [8.613, 6.262, 22.227], [0.916, 9.96, 19.688], [7.498, 8.011, 21.941], [7.176, 2.76, 23.754], [7.172, 9.76, 23.751], [3.798, 9.715, 19.951], [4.446, 7.933, 18.86], [2.139, 7.914, 18.694], [2.249, 0.999, 21.93], [9.981, 6.257, 23.7], [8.884, 2.897, 20.096], [8.611, 2.763, 22.223], [3.366, 9.75, 22.228], [4.996, 6.645, 17.285], [9.642, 7.673, 16.335], [6.632, 8.033, 18.989], [10.024, 4.511, 21.738], [2.253, 7.998, 21.937], [7.497, 4.516, 21.943], [2.249, 4.498, 21.932], [0.972, 6.134, 20.388], [9.983, 2.759, 23.694], [6.028, 8.006, 23.336], [3.365, 2.751, 22.223], [2.61, 8.553, 14.106], [9.437, 4.166, 17.799], [10.257, 0.748, 14.563], [6.054, 2.648, 19.459], [2.134, 2.797, 13.966], [6.709, 5.104, 18.726], [7.786, 6.653, 18.829], [5.073, 0.3, 15.837], [7.888, 2.956, 14.156], [3.27, 1.12, 18.034], [4.721, 6.472, 11.639], [10.208, 0.086, 16.204], [3.831, 9.081, 17.21], [2.901, 6.075, 16.229]]}, "structure_after_r2SCAN": {"cell_angstrom": [10.5, 10.5, 29.0], "elements": "Si O O O O Si O Si O O O O O O O O Si O O O O Si Si O Si Si Si Si O O O O O O O O O Si O O O Si Si O O O Si O Si Si Si Si O O Si O O O O O O O Si Si O O Si Si O Si O O Hf O O O Hf O O Hf O Hf Hf Hf O O O Hf Hf Hf O O O O O O O O O O O Hf O Hf Hf O O O Hf Hf O Hf O Hf O O O O O Hf Hf O O O O O Hf O O O O Hf Hf O Hf O O O O O O O Hf Hf Tl O O O Tl O Al Tl Tl O Tl Al O Tl", "tags": "11111001100110100000000001110111011111111100100110011011011010110000000121211111112121121212121212212222112111111121222221222111221221112222122211111111111111", "positions_angstrom": [[1.182, 9.161, 11.1], [6.417, 4.214, 11.77], [0.713, 9.872, 12.468], [4.209, 0.06, 10.538], [3.745, 4.211, 11.792], [8.188, 0.898, 6.889], [1.486, 5.811, 5.241], [0.89, 4.579, 16.498], [0.178, 7.933, 10.622], [5.612, 6.841, 7.237], [10.018, 4.666, 8.5], [8.248, 3.1, 10.128], [8.932, 5.593, 12.263], [2.063, 1.444, 7.86], [8.448, 9.398, 10.615], [3.98, 1.221, 5.912], [5.26, 0.381, 6.483], [0.76, 6.857, 7.556], [5.217, 0.581, 8.083], [10.128, 4.132, 5.993], [8.543, 2.496, 7.216], [6.962, 6.324, 8.036], [1.515, 7.2, 6.15], [6.756, 0.891, 6.077], [4.861, 9.972, 9.191], [4.799, 0.303, 12.064], [9.715, 2.528, 10.622], [10.006, 0.338, 13.021], [9.312, 0.175, 5.915], [2.392, 8.028, 11.362], [0.823, 6.028, 15.808], [6.26, 10.085, 12.177], [3.102, 7.544, 6.363], [3.827, 10.348, 13.223], [5.537, 3.12, 9.865], [5.074, 1.904, 12.212], [6.198, 9.25, 9.673], [10.34, 4.784, 12.494], [1.534, 10.297, 10.026], [10.414, 1.747, 9.367], [6.77, 5.432, 9.408], [4.987, 3.318, 11.44], [1.259, 4.335, 5.954], [4.125, 8.691, 8.498], [1.649, 5.826, 9.774], [7.865, 5.227, 7.17], [2.407, 1.551, 6.23], [7.429, 7.754, 12.423], [8.257, 6.653, 13.307], [0.943, 5.465, 8.377], [9.067, 4.085, 7.249], [7.712, 9.168, 9.186], [1.809, 3.369, 15.89], [0.387, 9.993, 7.78], [7.662, 9.314, 12.059], [10.369, 3.979, 13.845], [1.448, 0.438, 5.534], [9.704, 1.467, 11.865], [8.633, 10.003, 13.147], [7.754, 7.709, 8.468], [10.531, 3.8, 11.176], [8.077, 10.421, 8.235], [6.888, 4.0, 10.199], [1.31, 6.794, 11.012], [0.643, 8.482, 5.597], [5.111, 9.277, 6.158], [0.287, 9.986, 6.156], [4.492, 8.036, 7.041], [2.027, 2.975, 5.496], [0.948, 0.635, 8.781], [1.867, 4.512, 7.457], [1.035, 5.909, 12.314], [9.238, 9.731, 21.806], [9.127, 9.528, 16.212], [5.358, 9.724, 23.292], [7.165, 5.88, 14.235], [10.767, 1.08, 19.172], [7.419, 3.496, 16.191], [9.33, 10.035, 19.66], [2.699, 9.847, 17.535], [9.362, 1.185, 17.504], [8.293, 9.589, 18.052], [1.404, 0.969, 22.903], [5.295, 1.013, 19.172], [8.123, 0.982, 21.522], [9.994, 7.852, 18.089], [9.412, 5.971, 19.687], [6.655, 0.977, 22.916], [6.938, 5.46, 16.183], [3.996, 6.215, 21.812], [1.175, 9.256, 16.126], [2.549, 9.717, 23.33], [6.701, 0.203, 18.004], [5.358, 6.218, 23.293], [4.586, 6.179, 19.547], [2.55, 6.214, 23.33], [4.492, 3.937, 17.387], [7.803, 6.23, 23.344], [2.553, 2.716, 23.329], [1.888, 4.796, 17.811], [5.408, 4.474, 21.328], [1.406, 7.967, 22.907], [5.404, 0.972, 21.331], [1.405, 4.467, 22.906], [2.811, 2.814, 17.719], [8.525, 6.547, 16.61], [5.361, 2.726, 23.285], [9.407, 7.403, 14.146], [8.282, 2.951, 17.919], [1.051, 7.873, 19.426], [1.519, 2.705, 19.293], [5.428, 4.39, 19.115], [1.344, 1.037, 17.228], [10.991, 4.57, 19.345], [10.651, 0.981, 21.319], [4.16, 2.765, 19.655], [10.655, 7.976, 21.323], [5.408, 7.966, 21.334], [10.608, 9.73, 23.277], [6.655, 4.477, 22.918], [9.241, 6.23, 21.812], [1.518, 9.944, 19.28], [8.126, 7.978, 21.526], [7.804, 2.728, 23.338], [7.801, 9.728, 23.335], [4.433, 9.686, 19.507], [4.906, 7.832, 18.402], [2.755, 7.925, 18.299], [2.877, 0.967, 21.515], [10.609, 6.225, 23.285], [9.473, 2.814, 19.646], [9.239, 2.731, 21.807], [3.994, 9.718, 21.813], [5.436, 6.543, 16.871], [10.17, 7.693, 15.948], [7.185, 7.956, 18.565], [10.653, 4.479, 21.322], [2.882, 7.966, 21.522], [8.126, 4.484, 21.527], [2.878, 4.466, 21.516], [1.574, 6.111, 19.942], [10.611, 2.727, 23.279], [6.657, 7.974, 22.92], [3.994, 2.718, 21.808], [2.99, 8.436, 14.199], [10.031, 4.162, 17.359], [10.411, 0.89, 14.473], [6.67, 2.636, 19.048], [2.077, 2.592, 13.451], [7.297, 5.059, 18.326], [8.386, 6.602, 18.43], [5.738, 0.243, 15.503], [7.951, 2.86, 13.822], [3.928, 1.095, 17.618], [4.812, 6.434, 11.992], [10.506, 0.292, 16.148], [4.376, 9.074, 16.733], [3.676, 5.42, 15.424]]}, "run_times": ["melt and quench of 2 cells with the learned potential PET-MAD, 64 runs (158 atoms): 2,006 to 5,754 s each on 4 vCPUs (AMD EPYC, Intel Xeon).", "r²SCAN relaxation, 123 runs (158 atoms): 98 to 1,261 s each on 16 vCPUs (AMD EPYC, Intel Xeon).", "HSE06 single point, 4 runs (158 atoms): 378 to 661 s each on 16 vCPUs (AMD EPYC, Intel Xeon)."]}